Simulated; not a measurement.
{"formula": "LuNi2B2C", "space_group": "I4/mmm", "property": "the elastic constants, and the bulk, shear and Young's moduli", "method": {"name": "small strains, starting from the crystal as relaxed in vdW-DF3-opt2", "program": "VASP 6.6.1", "run_in": "vdW-DF3-opt2", "as_run": ["VASP strained the relaxed crystal, in vdW-DF3-opt2."], "in_general": "The cell is strained slightly along each independent direction, its atoms are relaxed, and the elastic constants are read from the stresses, in the ground state's own method and magnetic order. The moduli are Hill's means for a dense polycrystal at 0 K. They say how a perfect crystal gives at first, and nothing of when it yields or breaks. Our DFT code, VASP or ABINIT gives the forces and stresses, and our own scripts fit the constants to them. Outside our DFT code they also relax the atoms, and they correct VASP's stress for its cutoff."}, "notes": ["VASP strained the relaxed crystal, in vdW-DF3-opt2."], "structure": {"cell": {"a": 3.451, "c": 10.507}, "sites": [["Lu", "2a", 0, 0, 0], ["Ni", "4d", 0, 0.5, 0.25], ["B", "4e", 0, 0, 0.3585], ["C", "2b", 0, 0, 0.5]], "relaxed_in": "vdW-DF3-opt2", "starting_structure": "a calculated one from the Materials Project"}, "values": {"bulk_modulus_in_GPa": 198, "shear_modulus_in_GPa": 76, "Young's_modulus_in_GPa": 203}, "notes_on_the_results": {"notes": ["Elastic constants in GPa (atoms relaxed under strains of about 2%, x along a and y in the plane of a and b): C₁₁ = 285, C₁₂ = 169, C₁₃ = 139, C₃₃ = 315, C₄₄ = 57.3, C₆₆ = 147.", "A polycrystal, by Hill's mean: bulk modulus 198 GPa, shear modulus 76.2 GPa, Young's modulus 203 GPa, Poisson's ratio 0.33."]}, "run_times": {"this_calculation": ["The learned potential PET-OMat, finite-difference Hessian to precondition DFT's relaxation, 4 runs (6 atoms): 7 to 8 s each on 4 vCPUs (Intel Xeon), summing to 31 s.", "VASP, vdW-DF3-opt2 relaxation in a fixed cell for the elastic constants, 4 runs (6 atoms, 20×20×20 k-mesh, 3 steps): 29 to 87 min each on 16 vCPUs, summing to 3.8 h.", "Together these used 60 vCPU-hours."]}}